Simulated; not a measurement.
{"material": "amorphous La₀.₉Hf₀.₁O₁.₅₅ on Si", "family": "amorphous insulators on silicon, germanium and other cubic channels", "design": {"channel": "Si", "host": "La", "guest": "Hf", "share": 0.1, "nitrogen": 0}, "what": "one periodic stack of amorphous La₀.₉Hf₀.₁O₁.₅₅ and Si(001), with two interfaces", "formula": "Hf4La36O78Si88", "method": "A stack is periodic, with two abrupt interfaces on Si(001), and has no native oxide, interlayer, hydrogen or fixed charge. The insulator has just enough extra anions to take the electrons of the faces' cut bonds. The insulator was melted and quenched between the faces by the learned potential PET-MAD, with every mass set to 25 u, under restraints that keep the channel whole, its back bonds free of anions, the anions apart and the film unpolarised. Then r²SCAN relaxed it for up to about eight steps at one k-point, with the channel's inner planes held, and lined up the two sides by the potentials at their atoms. The insulator's edges are medians over 6 cells of the glass alone, which PET-MAD quenched and r²SCAN relaxed. They are from PBE0 with 1/ε∞ of exact exchange, in one snapshot of PET-MAD's zero-point and 300 K vibrations. The channel's edges are HSE06's at r²SCAN's lattice, with the valence edge raised as spin–orbit coupling raises r²SCAN's. The code is our DFT code, but for the channel's lattice and spin–orbit shift and the glass's ε∞, which are VASP's.", "check_against_measurements": {"summary": "This method failed its check, against internal photoemission from one group on 12 channels and photoemission from seven groups on silicon. Between channels, a change in the insulator's conduction edge over the channel's valence edge was 0.68 eV off (root mean square), where 0.5 was allowed and predicting no change gives 0.70. A change of insulator was 0.69 eV off for electrons, against 0.64, and 0.87 for holes, against 0.92. Without silica, both were about twice as far off as predicting no change. Against internal photoemission, the conduction edges of insulators other than silica lay 0.5 eV too low on silicon, on average, and 0.5 eV too high on germanium. Barriers for holes were 0.7 eV too high on average, and Al₂O₃'s and HfO₂'s on silicon 0.9 to 2.3 eV too high. Nine of the alloy channels weren't compared, SiGe among them. The channel's gap, which the barrier for electrons subtracts, is unchecked, as are the density, the permittivity and the bonds.", "properties": {}}, "caveats": ["The potential feels no long-range field, and it sets where the ions near the interface end up, and so the interface's dipole. Melting eight pairs again in r²SCAN moved their mean barriers by up to 0.7 eV, and the standard errors leave that out.", "A stack has a gap if r²SCAN gives it over 0.3 eV at its one k-point. The others are averaged in, and the mean is unsound if they are the majority.", "By our own rule, a cell is partly crystallised if its cations' strongest Bragg peak is over half a perfect crystal's. Glassy ones have 0.15 to 0.4 of it, and some lie between.", "The hybrid's gaps of these glasses can miss those of real films by about 2 eV either way. Silica's is 9.9 eV against a measured 8.9 (Afanas'ev and Stesmans, 2000)."], "against_photoemission": "This very pair wasn't compared. In the check's AlLaO₃ on Si, the insulator's conduction edge over the channel's valence edge is within 0.1 eV of one group's measured value, and the barrier for holes is 0.36 eV above what follows from that group's gap of the insulator. In the check's LaLuO₃ on Si, the insulator's conduction edge over the channel's valence edge is 0.12 eV below one group's measured value, and the barrier for holes is 0.21 eV above what follows from that group's gap of the insulator. In the check's LaScO₃ on Si, the insulator's conduction edge over the channel's valence edge is 0.18 eV below one group's measured value, and the barrier for holes is within 0.1 eV of what follows from that group's gap of the insulator. This design may miss by another amount.", "this_stack": {"electron_barrier_ev": 1.83, "hole_barrier_ev": 2.21, "r2scan_gap_at_one_k_point_ev": 1.202}, "mean_of_all_stacks": {"electron_barrier_ev": 1.825, "hole_barrier_ev": 2.216, "percent_with_a_gap": 100.0}, "partly_crystallised": false, "strongest_bragg_peak_of_the_cations": 0.384, "mean_atom_of_the_channel_faces": {"bonds_to_insulator_anions": 2.0, "bonds_to_insulator_cations": 0.0, "bonds_along_the_face": 0.0, "share_with_under_four_bonds": 0.0}, "largest_force_left_ev_angstrom": 0.111, "quench_ps": 13.8, "structure_from_learned_potential": {"lattice_angstrom": [[10.88, 0.0, 0.0], [0.0, 10.88, 0.0], [0.0, 0.0, 32.589]], "sites_fractional": [["Si", 0.0253, 0.0077, 0.4196], ["Si", 0.2188, 0.2269, 0.4178], ["Si", 0.9882, 0.4674, 0.4192], ["Si", 0.2685, 0.7709, 0.4155], ["Si", 0.4849, 0.9679, 0.4184], ["Si", 0.7688, 0.2752, 0.4182], ["Si", 0.5283, 0.5127, 0.4169], ["Si", 0.7274, 0.7281, 0.4158], ["Si", 0.1205, 0.3661, 0.3741], ["Si", 0.3767, 0.1225, 0.3794], ["Si", 0.1287, 0.8765, 0.374], ["Si", 0.3769, 0.6202, 0.3777], ["Si", 0.6327, 0.3767, 0.3738], ["Si", 0.8751, 0.1202, 0.3798], ["Si", 0.6215, 0.8674, 0.3739], ["Si", 0.88, 0.6197, 0.3786], ["Si", 0.9941, 0.2432, 0.3337], ["Si", 0.2533, 0.0034, 0.3339], ["Si", 0.9993, 0.7485, 0.335], ["Si", 0.2488, 0.4979, 0.3351], ["Si", 0.4996, 0.249, 0.3355], ["Si", 0.7497, 0.9997, 0.3354], ["Si", 0.4956, 0.745, 0.3331], ["Si", 0.7548, 0.5034, 0.3333], ["Si", 0.125, 0.125, 0.2921], ["Si", 0.375, 0.375, 0.2921], ["Si", 0.125, 0.625, 0.2921], ["Si", 0.375, 0.875, 0.2921], ["Si", 0.625, 0.125, 0.2921], ["Si", 0.875, 0.375, 0.2921], ["Si", 0.625, 0.625, 0.2921], ["Si", 0.875, 0.875, 0.2921], ["Si", 0.0, 0.0, 0.2504], ["Si", 0.25, 0.25, 0.2504], ["Si", 0.0, 0.5, 0.2504], ["Si", 0.25, 0.75, 0.2504], ["Si", 0.5, 0.0, 0.2504], ["Si", 0.75, 0.25, 0.2504], ["Si", 0.5, 0.5, 0.2504], ["Si", 0.75, 0.75, 0.2504], ["Si", 0.125, 0.375, 0.2086], ["Si", 0.375, 0.125, 0.2086], ["Si", 0.125, 0.875, 0.2086], ["Si", 0.375, 0.625, 0.2086], ["Si", 0.625, 0.375, 0.2086], ["Si", 0.875, 0.125, 0.2086], ["Si", 0.625, 0.875, 0.2086], ["Si", 0.875, 0.625, 0.2086], ["Si", 0.0, 0.25, 0.1669], ["Si", 0.25, 0.0, 0.1669], ["Si", 0.0, 0.75, 0.1669], ["Si", 0.25, 0.5, 0.1669], ["Si", 0.5, 0.25, 0.1669], ["Si", 0.75, 0.0, 0.1669], ["Si", 0.5, 0.75, 0.1669], ["Si", 0.75, 0.5, 0.1669], ["Si", 0.125, 0.125, 0.1252], ["Si", 0.375, 0.375, 0.1252], ["Si", 0.125, 0.625, 0.1252], ["Si", 0.375, 0.875, 0.1252], ["Si", 0.625, 0.125, 0.1252], ["Si", 0.875, 0.375, 0.1252], ["Si", 0.625, 0.625, 0.1252], ["Si", 0.875, 0.875, 0.1252], ["Si", 0.0008, 0.9982, 0.0814], ["Si", 0.2525, 0.2477, 0.0814], ["Si", 0.0015, 0.4995, 0.0852], ["Si", 0.2507, 0.7471, 0.0827], ["Si", 0.4983, 0.0016, 0.0825], ["Si", 0.7542, 0.245, 0.0835], ["Si", 0.5007, 0.4982, 0.0817], ["Si", 0.7496, 0.7505, 0.0824], ["Si", 0.1204, 0.3747, 0.0426], ["Si", 0.376, 0.1226, 0.0369], ["Si", 0.1253, 0.8695, 0.0397], ["Si", 0.3715, 0.6198, 0.0389], ["Si", 0.6309, 0.3689, 0.042], ["Si", 0.8762, 0.1229, 0.0386], ["Si", 0.6222, 0.8752, 0.0405], ["Si", 0.8808, 0.6236, 0.043], ["Si", 0.9879, 0.2675, 0.9984], ["Si", 0.2681, 0.9689, 0.9966], ["Si", 0.0149, 0.7274, 0.998], ["Si", 0.2195, 0.5131, 0.9987], ["Si", 0.5283, 0.2325, 0.9974], ["Si", 0.7292, 0.0153, 0.9979], ["Si", 0.4788, 0.7671, 0.9992], ["Si", 0.7802, 0.4756, 0.0041], ["O", 0.8766, 0.3733, 0.4342], ["La", 0.9851, 0.2762, 0.6305], ["O", 0.2516, 0.589, 0.6421], ["O", 0.2039, 0.7256, 0.4577], ["O", 0.7284, 0.5365, 0.962], ["O", 0.1077, 0.7603, 0.7417], ["O", 0.4776, 0.4439, 0.4575], ["La", 0.3102, 0.4928, 0.8128], ["O", 0.642, 0.0627, 0.7149], ["La", 0.7812, 0.0326, 0.4874], ["O", 0.7747, 0.3353, 0.6987], ["O", 0.3658, 0.3649, 0.8764], ["La", 0.6479, 0.059, 0.9002], ["O", 0.1156, 0.8571, 0.6361], ["O", 0.2608, 0.452, 0.9554], ["O", 0.8637, 0.1903, 0.8999], ["O", 0.4467, 0.6673, 0.805], ["La", 0.4108, 0.0488, 0.7436], ["O", 0.6752, 0.9984, 0.6302], ["La", 0.9715, 0.2462, 0.7388], ["La", 0.7009, 0.8753, 0.6859], ["O", 0.458, 0.1674, 0.6177], ["O", 0.107, 0.3539, 0.684], ["Hf", 0.8514, 0.2041, 0.8368], ["O", 0.3275, 0.6544, 0.8864], ["La", 0.1113, 0.6573, 0.9016], ["La", 0.4645, 0.2116, 0.4834], ["O", 0.6419, 0.5645, 0.8864], ["La", 0.0071, 0.0145, 0.9176], ["O", 0.1219, 0.6239, 0.9834], ["O", 0.0623, 0.8435, 0.8721], ["La", 0.0154, 0.8206, 0.8011], ["O", 0.8232, 0.0189, 0.8427], ["O", 0.1212, 0.6001, 0.8276], ["O", 0.5155, 0.4034, 0.8094], ["O", 0.4372, 0.1056, 0.8841], ["O", 0.7955, 0.1813, 0.7773], ["O", 0.0249, 0.3739, 0.5618], ["O", 0.3766, 0.8693, 0.9845], ["O", 0.6992, 0.2285, 0.4589], ["La", 0.837, 0.368, 0.5339], ["La", 0.1369, 0.2106, 0.5293], ["La", 0.4523, 0.5152, 0.9236], ["O", 0.1184, 0.7361, 0.5393], ["O", 0.9326, 0.5932, 0.6571], ["O", 0.605, 0.854, 0.8758], ["La", 0.0575, 0.9407, 0.7021], ["O", 0.6894, 0.8931, 0.5329], ["Hf", 0.9595, 0.5045, 0.8205], ["O", 0.9196, 0.1749, 0.5163], ["O", 0.7714, 0.9538, 0.954], ["O", 0.5045, 0.4442, 0.6464], ["O", 0.5361, 0.711, 0.9572], ["O", 0.3733, 0.8714, 0.4332], ["La", 0.5555, 0.0072, 0.5725], ["La", 0.7279, 0.512, 0.6623], ["O", 0.1488, 0.1157, 0.8779], ["O", 0.0706, 0.0482, 0.7705], ["La", 0.6412, 0.6862, 0.5146], ["La", 0.6497, 0.5799, 0.8155], ["O", 0.5909, 0.5653, 0.5721], ["La", 0.4433, 0.6575, 0.6126], ["O", 0.98, 0.9402, 0.4611], ["O", 0.7741, 0.791, 0.458], ["O", 0.5414, 0.8591, 0.7437], ["O", 0.6292, 0.5408, 0.7404], ["O", 0.9942, 0.4573, 0.7617], ["O", 0.4813, 0.2991, 0.9559], ["Hf", 0.471, 0.2382, 0.8413], ["O", 0.0593, 0.5139, 0.4599], ["La", 0.3991, 0.8333, 0.8534], ["O", 0.4697, 0.2467, 0.7129], ["La", 0.0888, 0.5688, 0.7112], ["O", 0.5405, 0.1285, 0.7954], ["O", 0.5817, 0.7026, 0.6652], ["O", 0.264, 0.0262, 0.6918], ["La", 0.9804, 0.7091, 0.485], ["O", 0.6248, 0.623, 0.4331], ["O", 0.3918, 0.8591, 0.5859], ["La", 0.2686, 0.018, 0.6222], ["O", 0.6286, 0.1234, 0.981], ["O", 0.2878, 0.9657, 0.8101], ["O", 0.6028, 0.1942, 0.5372], ["O", 0.8642, 0.6562, 0.8122], ["O", 0.8342, 0.587, 0.5159], ["La", 0.0813, 0.6748, 0.6079], ["O", 0.411, 0.6752, 0.5146], ["La", 0.6408, 0.1891, 0.6602], ["La", 0.7247, 0.7336, 0.9251], ["O", 0.2099, 0.0116, 0.9534], ["O", 0.8036, 0.3986, 0.8294], ["O", 0.8785, 0.37, 0.984], ["O", 0.1233, 0.1172, 0.4332], ["O", 0.9569, 0.1223, 0.6798], ["La", 0.3299, 0.3712, 0.6806], ["O", 0.3271, 0.0676, 0.5233], ["O", 0.7623, 0.3436, 0.6065], ["O", 0.3036, 0.235, 0.8028], ["O", 0.96, 0.7699, 0.9537], ["O", 0.258, 0.2915, 0.4607], ["La", 0.5223, 0.3538, 0.5799], ["O", 0.6497, 0.2398, 0.8636], ["O", 0.356, 0.364, 0.5343], ["O", 0.3044, 0.5093, 0.7368], ["O", 0.8532, 0.8831, 0.7398], ["O", 0.5501, 0.0152, 0.4598], ["O", 0.9554, 0.5127, 0.8862], ["Hf", 0.1747, 0.1157, 0.8176], ["La", 0.632, 0.3125, 0.7552], ["La", 0.7096, 0.98, 0.7818], ["O", 0.0611, 0.2143, 0.9596], ["La", 0.2941, 0.8503, 0.5165], ["O", 0.1329, 0.1562, 0.5968], ["La", 0.7916, 0.3968, 0.9077], ["La", 0.2924, 0.5133, 0.4896], ["O", 0.0198, 0.2511, 0.8178], ["La", 0.2744, 0.2192, 0.9271], ["La", 0.4639, 0.6659, 0.7294]]}, "structure_after_r2scan": {"lattice_angstrom": [[10.88, 0.0, 0.0], [0.0, 10.88, 0.0], [0.0, 0.0, 32.589]], "sites_fractional": [["Si", 0.0244, 0.0098, 0.4186], ["Si", 0.2191, 0.2282, 0.4179], ["Si", 0.9879, 0.4698, 0.4188], ["Si", 0.2708, 0.7687, 0.4169], ["Si", 0.4844, 0.9691, 0.4183], ["Si", 0.7703, 0.2754, 0.4185], ["Si", 0.5261, 0.5149, 0.417], ["Si", 0.7259, 0.7277, 0.4166], ["Si", 0.121, 0.3674, 0.3741], ["Si", 0.3762, 0.1232, 0.3796], ["Si", 0.1302, 0.8752, 0.375], ["Si", 0.3766, 0.621, 0.3772], ["Si", 0.6323, 0.3773, 0.3747], ["Si", 0.8748, 0.1212, 0.3792], ["Si", 0.6218, 0.8681, 0.3743], ["Si", 0.8782, 0.6205, 0.3786], ["Si", 0.9948, 0.2441, 0.3335], ["Si", 0.2533, 0.0027, 0.334], ["Si", 0.9996, 0.7489, 0.3351], ["Si", 0.2489, 0.4982, 0.3347], ["Si", 0.4999, 0.2496, 0.3356], ["Si", 0.7494, 0.9995, 0.3351], ["Si", 0.4962, 0.7458, 0.333], ["Si", 0.7539, 0.5029, 0.3333], ["Si", 0.125, 0.125, 0.2921], ["Si", 0.375, 0.375, 0.2921], ["Si", 0.125, 0.625, 0.2921], ["Si", 0.375, 0.875, 0.2921], ["Si", 0.625, 0.125, 0.2921], ["Si", 0.875, 0.375, 0.2921], ["Si", 0.625, 0.625, 0.2921], ["Si", 0.875, 0.875, 0.2921], ["Si", 0.0, 0.0, 0.2504], ["Si", 0.25, 0.25, 0.2504], ["Si", 0.0, 0.5, 0.2504], ["Si", 0.25, 0.75, 0.2504], ["Si", 0.5, 0.0, 0.2504], ["Si", 0.75, 0.25, 0.2504], ["Si", 0.5, 0.5, 0.2504], ["Si", 0.75, 0.75, 0.2504], ["Si", 0.125, 0.375, 0.2086], ["Si", 0.375, 0.125, 0.2086], ["Si", 0.125, 0.875, 0.2086], ["Si", 0.375, 0.625, 0.2086], ["Si", 0.625, 0.375, 0.2086], ["Si", 0.875, 0.125, 0.2086], ["Si", 0.625, 0.875, 0.2086], ["Si", 0.875, 0.625, 0.2086], ["Si", 0.0, 0.25, 0.1669], ["Si", 0.25, 0.0, 0.1669], ["Si", 0.0, 0.75, 0.1669], ["Si", 0.25, 0.5, 0.1669], ["Si", 0.5, 0.25, 0.1669], ["Si", 0.75, 0.0, 0.1669], ["Si", 0.5, 0.75, 0.1669], ["Si", 0.75, 0.5, 0.1669], ["Si", 0.125, 0.125, 0.1252], ["Si", 0.375, 0.375, 0.1252], ["Si", 0.125, 0.625, 0.1252], ["Si", 0.375, 0.875, 0.1252], ["Si", 0.625, 0.125, 0.1252], ["Si", 0.875, 0.375, 0.1252], ["Si", 0.625, 0.625, 0.1252], ["Si", 0.875, 0.875, 0.1252], ["Si", 0.9993, 0.0008, 0.0817], ["Si", 0.2503, 0.2509, 0.0819], ["Si", 0.0006, 0.5011, 0.0855], ["Si", 0.2472, 0.7514, 0.0825], ["Si", 0.4969, 0.0042, 0.0828], ["Si", 0.7523, 0.2476, 0.0838], ["Si", 0.4984, 0.5013, 0.0823], ["Si", 0.748, 0.7525, 0.0831], ["Si", 0.1208, 0.3792, 0.0425], ["Si", 0.3736, 0.1276, 0.0379], ["Si", 0.1225, 0.8762, 0.0389], ["Si", 0.3715, 0.626, 0.0398], ["Si", 0.6287, 0.3742, 0.043], ["Si", 0.8772, 0.1285, 0.039], ["Si", 0.6229, 0.8791, 0.0412], ["Si", 0.8793, 0.627, 0.0443], ["Si", 0.9858, 0.2757, 0.9981], ["Si", 0.2652, 0.9805, 0.996], ["Si", 0.0112, 0.7306, 0.9988], ["Si", 0.2201, 0.5211, 0.9996], ["Si", 0.5255, 0.2383, 0.9989], ["Si", 0.7298, 0.0215, 0.9991], ["Si", 0.4759, 0.7768, 0.0005], ["Si", 0.7764, 0.4824, 0.005], ["O", 0.8788, 0.3731, 0.4346], ["La", 0.0021, 0.3037, 0.6235], ["O", 0.2092, 0.6565, 0.6397], ["O", 0.2132, 0.7215, 0.4601], ["O", 0.7232, 0.5467, 0.9639], ["O", 0.1184, 0.8044, 0.7396], ["O", 0.4742, 0.4502, 0.4582], ["La", 0.3114, 0.5144, 0.8134], ["O", 0.6599, 0.0614, 0.7151], ["La", 0.775, 0.0226, 0.4861], ["O", 0.769, 0.375, 0.6963], ["O", 0.3683, 0.3834, 0.8771], ["La", 0.6369, 0.0865, 0.9037], ["O", 0.1112, 0.9256, 0.6387], ["O", 0.2648, 0.4627, 0.9564], ["O", 0.8581, 0.2108, 0.8984], ["O", 0.4405, 0.6931, 0.8062], ["La", 0.4314, 0.0663, 0.7387], ["O", 0.7152, 0.985, 0.6334], ["La", 0.9647, 0.3034, 0.7345], ["La", 0.7183, 0.862, 0.6891], ["O", 0.4924, 0.1628, 0.6212], ["O", 0.0986, 0.3939, 0.6807], ["Hf", 0.8578, 0.2322, 0.8349], ["O", 0.3305, 0.6757, 0.8874], ["La", 0.1134, 0.6742, 0.9016], ["La", 0.4654, 0.2113, 0.4866], ["O", 0.6442, 0.5875, 0.888], ["La", 0.0052, 0.0395, 0.9104], ["O", 0.1215, 0.6308, 0.9849], ["O", 0.0705, 0.8605, 0.8733], ["La", 0.0133, 0.8327, 0.802], ["O", 0.8804, 0.0446, 0.8357], ["O", 0.1226, 0.6205, 0.8283], ["O", 0.5194, 0.4291, 0.8121], ["O", 0.4363, 0.1295, 0.8829], ["O", 0.7973, 0.2146, 0.7763], ["O", 0.0231, 0.3705, 0.5506], ["O", 0.3729, 0.878, 0.9859], ["O", 0.7024, 0.2304, 0.4598], ["La", 0.8307, 0.3579, 0.5286], ["La", 0.1256, 0.1977, 0.523], ["La", 0.4534, 0.5344, 0.9228], ["O", 0.1043, 0.7779, 0.5392], ["O", 0.8921, 0.6702, 0.6547], ["O", 0.6074, 0.8863, 0.8755], ["La", 0.0612, 0.9943, 0.7048], ["O", 0.6939, 0.8802, 0.5341], ["Hf", 0.9642, 0.5181, 0.8203], ["O", 0.9114, 0.1593, 0.5161], ["O", 0.771, 0.9676, 0.9541], ["O", 0.4334, 0.4576, 0.6398], ["O", 0.5353, 0.7248, 0.9583], ["O", 0.3753, 0.8707, 0.4336], ["La", 0.5828, 0.0019, 0.5795], ["La", 0.7243, 0.5409, 0.6494], ["O", 0.1453, 0.1501, 0.8734], ["O", 0.0797, 0.1272, 0.762], ["La", 0.6449, 0.6777, 0.5196], ["La", 0.6542, 0.6124, 0.8163], ["O", 0.6086, 0.5695, 0.5823], ["La", 0.4168, 0.6622, 0.6102], ["O", 0.9769, 0.9408, 0.4595], ["O", 0.7746, 0.7894, 0.4586], ["O", 0.55, 0.8722, 0.7464], ["O", 0.6236, 0.5722, 0.7451], ["O", 0.9921, 0.5075, 0.7586], ["O", 0.4831, 0.301, 0.9562], ["Hf", 0.4746, 0.2604, 0.8389], ["O", 0.0594, 0.5193, 0.459], ["La", 0.3966, 0.8576, 0.8507], ["O", 0.4923, 0.2636, 0.7126], ["La", 0.1023, 0.612, 0.7078], ["O", 0.5375, 0.1494, 0.7927], ["O", 0.5685, 0.711, 0.6636], ["O", 0.2692, 0.1011, 0.6897], ["La", 0.9812, 0.7124, 0.4849], ["O", 0.6223, 0.6247, 0.4336], ["O", 0.3961, 0.8789, 0.5867], ["La", 0.2833, 0.0495, 0.6208], ["O", 0.6253, 0.1276, 0.9841], ["O", 0.2819, 0.0007, 0.8068], ["O", 0.6074, 0.1866, 0.5388], ["O", 0.8669, 0.6795, 0.8163], ["O", 0.832, 0.5859, 0.5159], ["La", 0.0494, 0.7526, 0.6092], ["O", 0.4015, 0.664, 0.5287], ["La", 0.702, 0.1864, 0.6628], ["La", 0.7246, 0.7524, 0.9263], ["O", 0.2126, 0.029, 0.9528], ["O", 0.7983, 0.4285, 0.8296], ["O", 0.8751, 0.3779, 0.9851], ["O", 0.1209, 0.1203, 0.4334], ["O", 0.9337, 0.1664, 0.6756], ["La", 0.3211, 0.3566, 0.6875], ["O", 0.3133, 0.0703, 0.5207], ["O", 0.7751, 0.3497, 0.604], ["O", 0.3084, 0.2734, 0.8016], ["O", 0.9506, 0.7681, 0.9549], ["O", 0.2565, 0.2927, 0.4612], ["La", 0.524, 0.3478, 0.585], ["O", 0.6562, 0.2458, 0.8582], ["O", 0.375, 0.36, 0.5346], ["O", 0.2979, 0.5293, 0.7359], ["O", 0.866, 0.9058, 0.7442], ["O", 0.5492, 0.0152, 0.46], ["O", 0.9615, 0.5267, 0.8868], ["Hf", 0.1796, 0.1528, 0.8128], ["La", 0.6343, 0.35, 0.7548], ["La", 0.7208, 0.0091, 0.7828], ["O", 0.057, 0.2276, 0.9584], ["La", 0.2993, 0.8566, 0.5183], ["O", 0.1493, 0.1844, 0.5937], ["La", 0.7963, 0.4204, 0.9072], ["La", 0.2919, 0.5083, 0.4936], ["O", 0.0165, 0.3159, 0.8181], ["La", 0.2739, 0.2393, 0.9252], ["La", 0.4601, 0.6864, 0.7296]]}, "definitions": "The barrier for holes is the channel's valence edge less the insulator's, and that for electrons is the insulator's conduction edge less the channel's. By our own rule, the glass's valence edge passes over one filled level for every 20 anions, which in oxides usually puts it 0.2 to 0.7 eV under the highest, and with nitrogen can put it further. Its conduction edge passes over up to as many empty levels that are spread over fewer than ten atoms.", "run_times": ["r²SCAN and HSE06 on the channel's crystal in our DFT code (8 atoms): 26 s on 16 vCPUs (Intel Xeon).", "melt, quench and vibrations of the glass with PET-MAD, 6 runs (92 atoms): 702 to 2,034 s each on 4 vCPUs (AMD EPYC, Intel Xeon).", "r²SCAN relaxation of the glass in our DFT code, 6 runs (92 atoms): 170 to 773 s each on 16 vCPUs (AMD EPYC, Intel Xeon).", "levels of the glass in our DFT code, once with HSE06 and twice with dielectric-dependent PBE0, 6 runs (92 atoms): 469 to 843 s each on 16 vCPUs (AMD EPYC, Intel Xeon).", "melt and quench of the insulator on the channel with PET-MAD, 10 runs (206 atoms): 466 to 1,811 s each on 16 vCPUs (AMD EPYC, Intel Xeon).", "r²SCAN relaxation of the stack in our DFT code, 10 runs (206 atoms): 131 to 297 s each on 16 vCPUs (AMD EPYC, Intel Xeon)."]}